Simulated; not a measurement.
{"formula": "KSi2O3N", "space_group": "P6_322", "property": "Bader charges", "method": {"name": "r²SCAN, with Bader's analysis of the density", "program": "our DFT code", "known_error": "In our tests on over 100 crystals, our DFT code's and VASP's mean charges of an element differed by 0.01 e in the median, and by about 0.3 e at most, in perchlorates, where our DFT code's match a calculation with all the electrons."}, "notes": ["A Bader charge is not an oxidation state: in a salt it's usually smaller, and in an alloy it also counts how the atoms share the space.", "Our own script averages the atoms' charges, and gives any maximum of the density on a bond between two like atoms of a non-metal or metalloid to those atoms.", "The remaining notes are on the crystal's structure and ground state.", "The gap in r²SCAN is typically 20 to 30% too narrow, by our tests."], "values": {"mean_charges_e": {"K": 0.85, "Si": 3.31, "O": -1.7, "N": -2.36}, "mean_basin_volumes_Å3": {"K": 19.0, "Si": 2.8, "O": 16.6, "N": 20.4}}, "structure": {"cell": {"a": 4.965, "c": 9.038}, "sites": [["K", "2b", 0, 0, 0.25], ["Si", "4f", "1/3", "2/3", 0.0694], ["O", "6g", 0.6061, 0, 0], ["N", "2c", "1/3", "2/3", 0.25]], "relaxed_in": "r²SCAN", "starting_structure": "a calculated one, made by putting other elements into a structure from the Materials Project or the Crystallography Open Database and relaxing it with the learned potential PET-OMat"}, "ground_state": {"method": "r²SCAN", "program": "our DFT code", "energy_above_hull_meV_per_atom": 14, "magnetic_order": "none"}, "run_times": {"this_property": ["Our DFT code, r²SCAN single point with Bader charges (14 atoms, 256 k-points): 16 s on 4 vCPUs (Intel Xeon)."]}}